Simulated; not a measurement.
{"formula": "Rb3TeS2", "space_group": "P-62m", "property": "effective masses", "method": {"name": "r²SCAN+rVV10 without spin–orbit coupling or phonons, as the bare bands' conductivity masses, averaged over each edge's carriers at 300 K", "program": "The DFT code and BoltzTraP2 26.3.1", "known_error": "In our tests against HSE06 with spin–orbit coupling, r²SCAN's mean masses were 8% off for the electrons of 12 semiconductors and 13% off for the holes of nine, which were mostly too light."}, "notes": ["A carrier's mass is the harmonic mean over directions.", "The distance to the next band is the least at one k-point, among the states within 0.1 eV of the edge.", "Spin–orbit coupling on its heavy atoms can change the masses markedly.", "Spin–orbit coupling splits a degenerate valence top, and can make the holes' density-of-states mass lighter.", "Values are capped at 50 mₑ. A heavier mass is only rough, and the interpolation's noise can make it far too light.", "The remaining notes are on the crystal's structure and ground state.", "Without spin–orbit coupling, a narrow gap in r²SCAN+rVV10 of a compound of Sb, Te, Hg or Tl can be too wide as well as too narrow.", "With spin–orbit coupling a gap in r²SCAN+rVV10 is usually too narrow, so it needn't be nearer the real one than the gap without."], "structure": {"cell": {"a": 9.24, "c": 6.233}, "sites": [["Rb", "3f", 0.3388, 0, 0], ["Rb", "3g", 0.6246, 0, 0.5], ["Te", "2e", 0, 0, 0.2779], ["S", "4h", "1/3", "2/3", 0.1723]], "relaxed_in": "r²SCAN+rVV10", "starting_structure": "a calculated one from the Open Quantum Materials Database"}, "values": {"electron_mass_mₑ": 0.21, "electron_masses_by_direction_mₑ": {"in the ab plane": "over 50", "along c": 0.071}, "electron_density_of_states_mass_mₑ": 2.5, "effective_density_of_conduction_states_at_300_K_per_cm3": 9.8e+19, "conduction_bottom_at": "A", "distance_to_the_next_conduction_band_eV": 0.67, "hole_mass_mₑ": 1.7, "hole_masses_by_direction_mₑ": {"in the ab plane": 14, "along c": 0.6}, "hole_density_of_states_mass_mₑ": 4.7, "effective_density_of_valence_states_at_300_K_per_cm3": 2.6e+20, "valence_top_at": "Γ", "distance_to_the_next_valence_band_eV": 0.0}, "ground_state": {"method": "r²SCAN+rVV10", "program": "dft", "energy_above_hull_meV_per_atom": 42, "magnetic_order": "none"}, "notes_on_the_results": {"notes": ["Electrons, whose edge lies at A: 130 mₑ in the ab plane and 0.071 along c, with a harmonic mean of 0.21. Their density-of-states mass, with all bands and valleys, is 2.48 mₑ. At the edge's own wavevector, the next band lies 0.74 eV higher. Among the states within 0.1 eV of the edge, that vertical distance falls to about 0.67 eV.", "Two bands meet at the valence top, to within 5 meV."]}, "run_times": {"this_property": ["r²SCAN+rVV10 single point with band energies, 6 runs (12 atoms, 80 k-points): from 10 s (bands at 20 k-points) to 97 s (bands at 320 k-points) on 16 vCPUs, summing to 3.5 min.", "BoltzTraP2, band interpolation and Boltzmann transport (12 atoms, 7 bands, 589 irreducible k-points): 27 s on 4 vCPUs (AMD EPYC).", "Together these used 58 vCPU-minutes."]}}